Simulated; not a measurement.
{"material": "amorphous SiO₂/largely crystalline HfO₂ with an oxide layer of 50% Sn and 50% Ti, at 10.9×10¹⁴ cations/cm²", "family": "thinner and thicker dipole layers between amorphous silica and largely crystalline hafnia", "design": {"dopant": "Ti", "codopant": "Sn", "share": 50, "cations": 12}, "added_cations_1e14_per_cm2": {"Sn": 5.44, "Ti": 5.44}, "method": "Learned potentials made this structure. NEP89 quenched the two films, and PET-MAD relaxed them, and then, with every mass set to 25 u, melted the middle of the stack at 5000 K, held it at 3200 K for 4.5 ps, cooled it to 1400 K in 9 ps and then to 100 K, and relaxed it. r²SCAN at 500 eV (PAW, Γ point, dipole correction) then relaxed it for up to 12 steps, towards 0.12 eV/Å. Atoms tagged 0 stayed where the potentials put them, and those tagged 2 moved as one body. The undoped stacks' and crystalline oxides' values were calculated beforehand in the DFT code, with the same PAW files. A threshold shift is the vacuum step of a blank, which is the same stack with a layer of HfO₂, less this stack's. The blank's layer has as many cations as this one. What HSE06 adds to the blank is taken from a blank with eight. No cell was tested for whether bonds still join the silica to the hafnia.", "check_against_measurements": "At this dose the method failed its check. With La, Al and Y, mean shifts from the blank were 0.37 V off, where predicting no shift gives 0.29, though the three came out in the measured order. From the stack with no layer, which wasn't the check's zero, they were 0.20 V off. The measured values were interpolated or scaled from other doses, and the other elements and quantities are unchecked at this one. No measured shift was compared for Sn. Measured with Ti alone, in other stacks: about +0.25 V for 1 nm of its oxide (Maeng et al., Applied Physics Letters 96, 082905, 2010).", "limits": "There is no silicon channel, gate metal or fixed charge, and the layer was put at the interface by hand. The potentials have no explicit long-range electrostatics. PET-MAD's energies favour large dipoles more than r²SCAN's do, so it probably exaggerates differences between layers. The slab's free faces can set its gap. The melt's height is fixed by an assumed volume for each oxide, which the added thickness mostly repeats.", "note": "This is one small glass. Its step scatters from glass to glass by 0.6 to 1.2 V, depending on the layer, so only the mean of many is a prediction. A state's shares are as the DFT code divides it among the atoms, and another division would give other shares.", "zero_of_the_shifts": "The blank only adds HfO₂ to HfO₂, which should shift nothing, yet its vacuum step lies 0.41 ± 0.05 V from that of the stack with no layer, for an unknown cause. So the zero of these shifts is unsure by about that much, and those from the blank were mostly more negative than the measured ones. This layer's mean shift is negative from the blank and positive from the stack with no layer, so the calculation doesn't show which way it moves a threshold.", "threshold_shift_of_all_cells_V": {"mean": -0.137, "standard_error": 0.065, "cells": 120, "mean_from_the_stack_with_no_layer": 0.294}, "r2SCAN": {"vacuum_step_hafnia_less_silica_eV": -0.787, "slab_gap_eV": 2.801, "highest_filled_state_shares": {"O": 0.95, "Si": 0.0, "Hf": 0.04, "Ti": 0.0, "Sn": 0.01}, "lowest_empty_state_shares": {"O": 0.45, "Si": 0.02, "Hf": 0.01, "Ti": 0.27, "Sn": 0.26}, "threshold_shift_V": -1.008, "largest_force_left_eV_per_angstrom": 0.097, "dopants": {"Sn": {"effective_coordination_number": 5.0, "oxygen_bond_angstrom": 2.026, "share_of_its_oxygens_on_Si": 0.19, "share_of_its_oxygens_on_Hf": 0.5}, "Ti": {"effective_coordination_number": 4.32, "oxygen_bond_angstrom": 1.864, "share_of_its_oxygens_on_Si": 0.38, "share_of_its_oxygens_on_Hf": 0.25}}, "Si_O_Si_bridges": 41, "oxygens_on_one_Si": 14, "O_O_bonds": 0}, "structure_from_the_learned_potentials": {"cell_angstrom": [10.5, 10.5, 31.0], "elements": "O O O O O O O O O O Si O O Si O Si O Si Si Si O O Si O Si Si O O O O O O O O O Si Si Si Si O O O O Si Si Si Si O O O O O O Si O Si Si Si O Si Si O O O Si O O O O O O O O O Hf O O Hf O O O O Hf Hf O Hf Hf O O O O O O O Hf Hf Hf O O O Hf O O O O Hf O O O O O Hf Hf O O O O Hf O O O Hf Hf O O Hf Hf O O O Hf O Hf O O Hf Hf O Hf O Hf O O O O O O Ti O Sn Ti O O O O O Sn O O Ti Ti O Sn O O O O O O Sn Sn O O O Sn Ti Ti O O O", "tags": "111111010110011001101100110001111110100000001100101011010100010101000000212212122222111121121111122112211112221212222211212122112222211111212211111111111111111111111111111111111111", "positions_angstrom": [[0.526, 5.755, 15.882], [4.854, 6.494, 10.98], [7.027, 2.104, 9.53], [1.018, 0.427, 10.354], [0.711, 6.684, 10.668], [4.574, 6.99, 20.553], [4.453, 9.65, 6.995], [1.216, 8.95, 12.047], [8.537, 1.467, 6.546], [8.548, 7.176, 10.8], [5.602, 5.132, 11.432], [7.376, 3.233, 5.234], [0.946, 4.693, 7.235], [3.163, 2.933, 15.483], [5.83, 0.326, 10.912], [6.876, 3.673, 9.157], [5.668, 2.308, 6.758], [3.089, 3.475, 12.325], [1.36, 2.001, 10.504], [7.638, 4.477, 6.274], [6.893, 4.626, 10.48], [10.471, 6.78, 13.126], [7.037, 1.801, 6.019], [3.736, 7.984, 9.054], [1.121, 7.317, 12.127], [10.169, 10.208, 9.77], [4.227, 7.091, 6.647], [0.634, 2.072, 6.827], [2.06, 8.692, 7.129], [7.099, 8.975, 12.352], [0.888, 5.073, 20.153], [1.735, 4.435, 12.243], [8.496, 10.077, 19.959], [0.129, 2.57, 11.404], [8.848, 9.767, 10.613], [10.15, 5.696, 7.259], [7.758, 8.585, 10.925], [1.544, 3.213, 7.565], [5.978, 0.838, 9.406], [6.539, 0.26, 5.642], [0.088, 8.867, 8.961], [5.784, 6.479, 8.624], [7.687, 3.846, 7.772], [4.573, 2.698, 7.884], [5.861, 10.066, 12.35], [5.147, 7.439, 9.73], [0.469, 8.68, 7.379], [9.09, 5.178, 6.134], [6.394, 8.441, 10.02], [5.279, 3.87, 8.799], [2.349, 9.749, 14.667], [10.352, 9.984, 6.603], [4.415, 4.056, 11.63], [0.181, 3.948, 12.222], [9.738, 0.863, 8.734], [9.492, 10.012, 15.932], [5.798, 6.813, 7.017], [9.704, 6.141, 10.347], [4.536, 1.378, 8.84], [9.944, 0.983, 7.133], [3.575, 8.362, 7.465], [9.085, 0.66, 14.872], [6.461, 5.6, 6.188], [10.08, 3.872, 13.744], [6.073, 9.755, 6.858], [3.364, 3.2, 13.885], [9.519, 5.755, 8.752], [6.605, 8.215, 6.706], [3.15, 3.108, 7.224], [6.627, 10.364, 8.274], [1.504, 2.949, 9.152], [10.481, 7.232, 6.862], [4.635, 1.318, 23.949], [2.402, 8.672, 17.46], [1.133, 8.039, 25.339], [1.13, 9.293, 23.756], [9.05, 3.385, 16.866], [6.382, 5.455, 24.238], [9.864, 2.671, 21.912], [1.135, 6.568, 23.951], [6.381, 4.08, 25.709], [8.129, 9.295, 23.756], [9.882, 5.456, 24.239], [4.635, 2.788, 25.34], [2.562, 7.14, 12.906], [1.185, 3.667, 21.615], [9.874, 1.183, 20.518], [1.168, 7.569, 19.905], [8.132, 6.571, 23.948], [6.297, 7.829, 18.551], [0.894, 10.142, 19.942], [1.136, 4.042, 23.759], [9.93, 7.884, 21.89], [6.472, 10.412, 21.92], [2.71, 6.141, 20.264], [1.155, 8.953, 21.69], [7.902, 4.457, 13.441], [2.884, 1.64, 25.766], [2.882, 4.081, 25.717], [2.847, 2.529, 21.818], [8.115, 3.802, 21.632], [9.878, 1.642, 25.766], [2.884, 6.892, 25.766], [6.482, 5.225, 22.147], [6.386, 7.918, 21.934], [6.506, 6.362, 20.464], [9.828, 5.22, 22.154], [6.382, 9.332, 25.714], [8.133, 1.323, 23.94], [4.633, 6.57, 23.947], [2.807, 10.324, 22.008], [9.88, 0.205, 24.239], [4.557, 3.66, 21.46], [6.381, 6.889, 25.766], [9.882, 6.891, 25.765], [4.639, 9.294, 23.754], [4.63, 4.043, 23.758], [2.882, 0.206, 24.239], [2.689, 7.706, 21.933], [8.286, 5.132, 20.106], [1.132, 1.318, 23.956], [4.464, 8.691, 21.717], [4.634, 8.039, 25.338], [9.888, 10.452, 22.124], [2.883, 9.332, 25.708], [8.133, 2.789, 25.335], [2.807, 1.015, 20.196], [6.397, 2.696, 21.842], [8.133, 4.047, 23.753], [6.387, 1.638, 25.763], [8.132, 8.04, 25.34], [9.881, 4.083, 25.71], [6.385, 0.203, 24.238], [2.903, 5.086, 22.05], [1.057, 2.171, 20.094], [9.848, 6.376, 20.478], [8.122, 8.992, 21.719], [8.191, 2.238, 20.033], [1.133, 2.791, 25.343], [2.888, 0.908, 18.203], [2.884, 5.453, 24.243], [9.878, 9.333, 25.711], [8.121, 7.617, 20.2], [3.608, 4.145, 16.414], [6.175, 0.538, 13.593], [6.352, 5.42, 12.809], [3.924, 1.522, 15.837], [9.937, 6.821, 14.858], [1.556, 2.59, 15.729], [6.485, 1.215, 20.382], [7.857, 8.906, 18.557], [6.324, 0.101, 18.69], [8.468, 5.834, 14.79], [7.964, 2.52, 12.839], [4.632, 9.717, 16.791], [6.398, 4.932, 17.171], [0.679, 8.865, 18.358], [5.679, 4.598, 19.861], [4.4, 9.406, 12.51], [5.492, 0.941, 17.195], [2.747, 8.973, 13.11], [7.057, 3.419, 14.921], [4.594, 4.526, 18.115], [3.994, 9.498, 19.898], [5.62, 2.661, 17.895], [4.623, 1.866, 20.266], [9.52, 7.858, 18.289], [3.66, 6.432, 18.29], [3.294, 4.222, 19.687], [0.063, 3.86, 15.75], [4.356, 8.344, 18.25], [2.692, 2.161, 11.436], [9.794, 8.58, 15.252], [0.362, 10.336, 16.873], [2.634, 10.493, 16.461], [7.168, 3.4, 16.791], [7.521, 1.543, 14.266], [6.866, 1.381, 16.178], [9.549, 4.878, 11.436], [8.302, 9.753, 17.024]]}, "structure_after_r2SCAN": {"cell_angstrom": [10.5, 10.5, 31.0], "elements": "O O O O O O O O O O Si O O Si O Si O Si Si Si O O Si O Si Si O O O O O O O O O Si Si Si Si O O O O Si Si Si Si O O O O O O Si O Si Si Si O Si Si O O O Si O O O O O O O O O Hf O O Hf O O O O Hf Hf O Hf Hf O O O O O O O Hf Hf Hf O O O Hf O O O O Hf O O O O O Hf Hf O O O O Hf O O O Hf Hf O O Hf Hf O O O Hf O Hf O O Hf Hf O Hf O Hf O O O O O O Ti O Sn Ti O O O O O Sn O O Ti Ti O Sn O O O O O O Sn Sn O O O Sn Ti Ti O O O", "tags": "111111010110011001101100110001111110100000001100101011010100010101000000212212122222111121121111122112211112221212222211212122112222211111212211111111111111111111111111111111111111", "positions_angstrom": [[0.547, 5.764, 15.916], [4.872, 6.508, 10.984], [7.023, 2.105, 9.531], [1.039, 0.419, 10.328], [0.724, 6.709, 10.663], [4.548, 6.977, 20.466], [4.453, 9.65, 6.995], [1.232, 8.97, 12.054], [8.537, 1.467, 6.546], [8.56, 7.164, 10.815], [5.617, 5.14, 11.422], [7.376, 3.233, 5.234], [0.946, 4.693, 7.235], [3.193, 2.933, 15.418], [5.842, 0.31, 10.903], [6.876, 3.673, 9.157], [5.668, 2.308, 6.758], [3.119, 3.462, 12.272], [1.376, 1.99, 10.492], [7.638, 4.477, 6.274], [6.909, 4.637, 10.472], [10.503, 6.782, 13.134], [7.037, 1.801, 6.019], [3.736, 7.984, 9.054], [1.136, 7.337, 12.125], [10.178, 10.21, 9.767], [4.227, 7.091, 6.647], [0.634, 2.072, 6.827], [2.06, 8.692, 7.129], [7.118, 8.966, 12.347], [0.868, 5.043, 20.084], [1.771, 4.426, 12.19], [8.48, 10.04, 19.876], [0.159, 2.547, 11.415], [8.861, 9.763, 10.61], [10.15, 5.696, 7.259], [7.774, 8.577, 10.917], [1.544, 3.213, 7.565], [5.978, 0.838, 9.406], [6.539, 0.26, 5.642], [0.088, 8.867, 8.961], [5.784, 6.479, 8.624], [7.687, 3.846, 7.772], [4.573, 2.698, 7.884], [5.889, 10.061, 12.342], [5.154, 7.446, 9.727], [0.469, 8.68, 7.379], [9.09, 5.178, 6.134], [6.413, 8.436, 10.008], [5.279, 3.87, 8.799], [2.348, 9.778, 14.63], [10.352, 9.984, 6.603], [4.437, 4.052, 11.579], [0.217, 3.941, 12.205], [9.738, 0.863, 8.734], [9.508, 10.028, 15.89], [5.798, 6.813, 7.017], [9.724, 6.148, 10.342], [4.536, 1.378, 8.84], [9.944, 0.983, 7.133], [3.575, 8.362, 7.465], [9.132, 0.678, 14.817], [6.461, 5.6, 6.188], [10.133, 3.907, 13.733], [6.073, 9.755, 6.858], [3.404, 3.177, 13.824], [9.519, 5.755, 8.752], [6.605, 8.215, 6.706], [3.15, 3.108, 7.224], [6.627, 10.364, 8.274], [1.504, 2.949, 9.152], [10.481, 7.232, 6.862], [4.593, 1.268, 23.874], [2.389, 8.673, 17.396], [1.091, 7.989, 25.264], [1.088, 9.242, 23.68], [9.066, 3.374, 16.787], [6.34, 5.404, 24.163], [9.823, 2.631, 21.847], [1.093, 6.517, 23.876], [6.339, 4.029, 25.634], [8.087, 9.244, 23.681], [9.84, 5.406, 24.164], [4.592, 2.737, 25.265], [2.585, 7.151, 12.88], [1.147, 3.635, 21.546], [9.84, 1.154, 20.458], [1.147, 7.544, 19.816], [8.09, 6.52, 23.873], [6.278, 7.828, 18.46], [0.867, 10.115, 19.881], [1.094, 3.991, 23.684], [9.903, 7.838, 21.804], [6.433, 10.366, 21.832], [2.689, 6.114, 20.174], [1.129, 8.91, 21.625], [7.936, 4.488, 13.414], [2.842, 1.589, 25.691], [2.84, 4.03, 25.642], [2.818, 2.499, 21.742], [8.078, 3.765, 21.56], [9.836, 1.591, 25.691], [2.842, 6.841, 25.691], [6.447, 5.187, 22.064], [6.364, 7.877, 21.854], [6.48, 6.337, 20.388], [9.792, 5.175, 22.07], [6.34, 9.281, 25.639], [8.091, 1.272, 23.865], [4.591, 6.519, 23.872], [2.769, 10.287, 21.937], [9.838, 0.155, 24.164], [4.528, 3.633, 21.392], [6.339, 6.838, 25.69], [9.84, 6.84, 25.69], [4.597, 9.244, 23.679], [4.588, 3.992, 23.682], [2.84, 0.155, 24.164], [2.663, 7.667, 21.856], [8.259, 5.094, 20.029], [1.09, 1.267, 23.88], [4.44, 8.659, 21.645], [4.592, 7.988, 25.263], [9.846, 10.407, 22.05], [2.841, 9.282, 25.632], [8.091, 2.739, 25.26], [2.775, 1.0, 20.141], [6.358, 2.653, 21.78], [8.091, 3.996, 23.678], [6.345, 1.588, 25.688], [8.09, 7.989, 25.265], [9.839, 4.032, 25.635], [6.343, 0.152, 24.163], [2.875, 5.048, 21.959], [1.018, 2.149, 20.039], [9.822, 6.331, 20.4], [8.101, 8.951, 21.641], [8.15, 2.202, 19.973], [1.09, 2.74, 25.268], [2.825, 0.938, 18.15], [2.841, 5.402, 24.168], [9.836, 9.282, 25.636], [8.099, 7.585, 20.111], [3.647, 4.164, 16.317], [6.212, 0.568, 13.553], [6.347, 5.406, 12.813], [3.933, 1.521, 15.79], [9.964, 6.829, 14.868], [1.583, 2.608, 15.667], [6.446, 1.184, 20.319], [7.856, 8.875, 18.476], [6.322, 0.108, 18.614], [8.495, 5.85, 14.776], [8.048, 2.55, 12.81], [4.62, 9.727, 16.743], [6.41, 4.942, 17.121], [0.665, 8.853, 18.296], [5.658, 4.568, 19.787], [4.436, 9.39, 12.501], [5.522, 0.936, 17.119], [2.774, 8.983, 13.099], [7.057, 3.436, 14.854], [4.587, 4.518, 18.041], [3.972, 9.488, 19.826], [5.614, 2.666, 17.79], [4.598, 1.85, 20.183], [9.509, 7.836, 18.189], [3.653, 6.423, 18.204], [3.272, 4.198, 19.592], [0.108, 3.874, 15.738], [4.338, 8.335, 18.187], [2.724, 2.14, 11.398], [9.839, 8.602, 15.206], [0.36, 10.356, 16.84], [2.638, 10.505, 16.43], [7.172, 3.413, 16.724], [7.571, 1.563, 14.221], [6.913, 1.394, 16.125], [9.594, 4.872, 11.413], [8.294, 9.761, 16.949]]}, "run_times": ["melt and quench of 2 cells with the learned potential PET-MAD, 64 runs (180 atoms): 2,502 to 6,397 s each on 4 vCPUs (AMD EPYC, Intel Xeon).", "r²SCAN relaxation, 127 runs (180 atoms): 124 to 801 s each on 16 vCPUs (AMD EPYC, Intel Xeon).", "HSE06 single point, 4 runs (180 atoms): 538 to 1,555 s each on 16 vCPUs (AMD EPYC, Intel Xeon)."]}